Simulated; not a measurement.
{"reaction": "[La(C₂H₃O₂)(H₂O)₈]²⁺ + C₂H₃O₂⁻ ⇌ [La(C₂H₃O₂)₂(H₂O)₅]⁺ + 3 H₂O", "what": "Binding of C₂H₃O₂⁻, to give La(III) with 2 × acetate, at a net charge of +1", "ligand": {"name": "acetate", "as_a_neutral_molecule": "C₂H₄O₂", "SMILES_without_its_movable_protons,_and_with_its_donors_numbered": "[O-:1]C(C)=[O:2]"}, "about": "An equilibrium in water at 25 °C and infinite dilution, of the sort that decides what wet etches, cleans and polishes dissolve and keep in solution. A complex here has one central atom, and is given in its lowest form found, with whatever number of bound waters that has. Ions and ligands are crossed to fill series, so many of these species would really precipitate, polymerise or react further, or form too slowly to be seen, and none of that is considered.", "series": ["Binding of C₂H₃O₂⁻, to give M(III) with 2 × acetate, at a net charge of +1", "Binding of L, with a charge of −1, to give La(III) with 2 × L, at a net charge of +1", "Binding of C₂H₃O₂⁻, to give La(III) with n × acetate, at a net charge of +3 − n"], "method": {"solvent": "There are two models of the water, both inside a continuum. The fuller one gives each solute 12 explicit outer waters, beyond any that are bound to its centre. The other has no outer waters. The continuum has no hydrogen bonds, and hydrates small or highly charged ions too weakly, so without outer waters a reaction that neutralises charge is often too favourable by many powers of ten.", "structures": "The learned potential OrbMol-v2, with a cheap continuum and corrections from DFT, searched the number of bound waters, the donors, the protons' places, the shape and the conformation. The lowest forms were then relaxed in B3LYP-D4 by PySCF, in C-PCM water with SMD's radii, with def2-SVP on H to F, def2-TZVP on heavier atoms (less the main groups' f functions), and diffuse functions on N, chalcogens and halogens. They were ranked by their free energy in ωB97M-V, the main method, less 8 kJ/mol for each bound water, which is our estimate of its gain from outer waters. The lowest was given outer waters, as were any close second and any likely form with one or two more bound waters, which may last only among outer ones. The lowest of those was then taken, by that method and the potential's vibrations, or by DFT's own where those were in doubt. It's used in every method. The model with no outer waters uses the form from which that cluster was begun, which needn't be its own lowest. Except under its clusters, a species is described below as it is with no outer waters.", "outer_waters": "The learned potential searched about 250 arrangements of the outer waters on that form, and B3LYP-D4 relaxed the whole of the likeliest cluster in which the solute keeps its protons and ligands. Its vibrations are from one-sided differences of DFT's forces, less the potential's estimate of their anharmonic error. A solute X has the chemical potential of X(H₂O)₁₂, less that of (H₂O)₁₂ at a twelfth of the liquid's concentration. One minimum so stands for the liquid's many arrangements. Bound waters may come off as it relaxes, which leaves more than 12 outer ones, and those further ones are subtracted at water's own chemical potential. The solute's conformation isn't searched again among the waters, so it may keep an inner hydrogen bond that they would really open. A free ligand, or an ion with only water's ligands, usually has the mean of two or three independent searches. Any CCSD(T) value with outer waters is ωB97M-V's, plus what CCSD(T) changes in the reaction without them, in which each proton is for this counted as H₃O⁺ less H₂O. There is none if a species has another form among the waters.", "free_energies": "All methods share the terms for nuclear motion: a rigid rotor with B3LYP-D4's unscaled harmonic vibrations, from differences of its forces, with Grimme's free-rotor entropy for modes under about 100 cm⁻¹. Small imaginary wavenumbers, which waters' nearly free turns often give, count as real. The terms include the spin's multiplicity and the symmetry number, which for a complex and its clusters is that of its donors on the nearest ideal polyhedron, halved if it's chiral and its ligand isn't. A linear complex has the whole molecule's, if that is larger. Other forms, conformers and orbital degeneracy aren't counted. Solutes are at 1 mol/L, and water is the pure liquid.", "stand_ins": "So it searched again, with a closed-shell element standing in for the centre, for the forms and outer waters of [La(C₂H₃O₂)(H₂O)₈]²⁺, and for the forms and outer waters of [La(C₂H₃O₂)₂(H₂O)₅]⁺. DFT relaxed both results with the real element, and the second was taken if it was clearly lower or a new form.", "energies": "Final energies are single points by PySCF, in the def2-TZVPD basis with density fitting, in SMD's continuum of water at 25 °C, with SMD18's radii for Br and I and at least 2 Å for each metal. Elements past Kr have def2's scalar-relativistic core potentials, and there is no other relativity, no spin–orbit coupling and no counterpoise correction. The second continuum is C-PCM, with 1.2 times the van der Waals radii (1.32 Å for H, and at least 2.4 Å for metals) and no surface tensions. The values in a vacuum are on the same structures. There most ions with two or more negative charges don't bind their last electrons, which only the basis holds in.", "water": "With outer waters, a water molecule's chemical potential is the step from (H₂O)₁₂ to (H₂O)₁₃, by the means of about 16 searches of each. Without them, it's that of one molecule in the continuum, at 55.34 mol/L.", "properties": "Charges, spins and Wiberg's bond orders are of ωB97M-V's orbitals in SMD, in intrinsic atomic orbitals that are built on the free atoms' Hartree–Fock orbitals. The frontier levels are that calculation's too, where the lowest empty one is often a diffuse state, and the dipole is about the centre of mass.", "tests": "Of 464 species that were searched again with twice the starts, 13 came out over 14 kJ/mol lower with outer waters, which is 2.5 powers of ten in a constant, and 13 as much higher. The largest fall was 25 kJ/mol. Of 925 searches of outer waters on ions that had several, 1 ended over 25 kJ/mol above their middle one, or the lower of two. Such a stray is left out, but wouldn't be noticed in a complex with a ligand, which nearly always has only one. In 189 reactions with no outer waters, ωB97M-V/def2-QZVPPD was 2.9 kJ/mol from the main method on average (4.2% of their free energies' mean size). In 189 reactions with no outer waters, ωB97M-V by Psi4 was 0.9 kJ/mol from the main method on average (1.3% of their free energies' mean size).", "runs": "The runs below include those on rival forms, whose warnings needn't apply to the forms that are used."}, "results": [{"model": "with 12 outer waters", "equation": "[La(C₂H₃O₂)(H₂O)₈]²⁺ + C₂H₃O₂⁻ ⇌ [La(C₂H₃O₂)₂(H₂O)₅]⁺ + 3 H₂O", "known_error": "Against 553 binding constants that were measured, or follow from measured constants, ωB97M-V's values with 12 outer waters were 2.5 powers of ten off on average (50% of their mean size), with a mean error of +1.8. The other methods' average misses were: PBE0-D3(BJ) 3.3, r²SCAN-D4 2.9, CCSD(T) 2.5 (on 131). Between like-charged cases that differ only in the ion or the ligand, the 2741 changes were off by 67% of their measured mean size, and 92% of the 1754 of a power of ten or more had the right sign. Within one oxidation state, the 2708 changes were off by 67% of their measured mean size, and 92% of the 1736 of a power of ten or more had the right sign. The check of ωB97M-V, whose marks were 2 powers of ten, 50% and 85%, was missed. For the 270 with a ligand that we class, like this one, as binding by one donor, the mean error was +0.3, with a standard deviation of 1.9. For the 137 with this case's charges, the mean error was +1.3, with a standard deviation of 2.0. For the 10 with this ion, the mean error was +0.7, with a standard deviation of 3.6. For the 17 with this ligand, the mean error was +0.6, with a standard deviation of 1.3.", "scatter": "Independent searches of one solute's outer waters scatter by about 6 kJ/mol, which here is a standard deviation of about 1.5 in the value.", "log₁₀ K of binding": {"ωB97M-V": 3.3, "PBE0-D3(BJ)": 3.4, "r²SCAN-D4": 2.8}, "agreement": "The 3 methods agree in sign, and span 0.6, or 18% of ωB97M-V's value. They share the structures and the model of the water, whose errors aren't in that spread."}, {"model": "with no outer waters", "equation": "[La(C₂H₃O₂)(H₂O)₈]²⁺ + C₂H₃O₂⁻ ⇌ [La(C₂H₃O₂)₂(H₂O)₅]⁺ + 3 H₂O", "known_error": "Against 553 binding constants that were measured, or follow from measured constants, ωB97M-V's values with no outer waters were 9.3 powers of ten off on average (185% of their mean size), with a mean error of +9.3. The other methods' average misses were: PBE0-D3(BJ) 10.0, r²SCAN-D4 10.1, LC-ωPBE-D3(BJ) 10.4, CCSD(T) 9.1 (on 188). Between like-charged cases that differ only in the ion or the ligand, the 2741 changes were off by 121% of their measured mean size, and 93% of the 1754 of a power of ten or more had the right sign. Within one oxidation state, the 2708 changes were off by 120% of their measured mean size, and 93% of the 1736 of a power of ten or more had the right sign. The check of ωB97M-V, whose marks were 2 powers of ten, 50% and 85%, was missed. For the 270 with a ligand that we class, like this one, as binding by one donor, the mean error was +6.9, with a standard deviation of 5.1. For the 137 with this case's charges, the mean error was +7.7, with a standard deviation of 4.2. For the 10 with this ion, the mean error was +6.9, with a standard deviation of 5.5. For the 17 with this ligand, the mean error was +5.8, with a standard deviation of 2.4.", "log₁₀ K of binding": {"ωB97M-V": 7.2, "PBE0-D3(BJ)": 6.5, "r²SCAN-D4": 6.3, "LC-ωPBE-D3(BJ)": 7.8}, "agreement": "The 4 methods agree in sign, and span 1.5, or 21% of ωB97M-V's value. They share the structures and the model of the water, whose errors aren't in that spread.", "in_another_continuum": {"ωB97M-V in C-PCM": 11.8}}], "free_energy's_parts_kJ_per_mol": {"ωB97M-V energy in a vacuum": -765.7, "ωB97M-V SMD solvation": 769.6, "B3LYP-D4 nuclear motion, with spin and symmetry": -45.1, "total with no outer waters": -41.2, "ωB97M-V change to the model with outer waters": 22.6, "total with 12 outer waters": -18.6}, "species": [{"species": "[La(C₂H₃O₂)(H₂O)₈]²⁺", "spin": "singlet", "coordination_number": 9, "shape": "tricapped trigonal prismatic", "bonds_to_the_centre": [{"donor": "carboxyl O of C₂H₃O₂", "B3LYP-D4_lengths_Å": [2.588], "ωB97M-V_bond_orders": [0.3]}, {"donor": "H₂O", "B3LYP-D4_lengths_Å": [2.646, 2.653, 2.655, 2.655, 2.66, 2.668, 2.67, 2.69], "ωB97M-V_bond_orders": [0.26, 0.24, 0.25, 0.25, 0.24, 0.24, 0.24, 0.23]}], "ωB97M-V_charges_e": {"La": 1.71, "C₂H₃O₂": -0.65, "H₂O, on average": 0.12}, "most_positive_proton": {"on": "O", "ωB97M-V_charge_e": 0.426, "B3LYP-D4_bond_length_Å": 0.97}, "ωB97M-V_levels_eV": {"highest filled": -10.311, "lowest empty": 0.279}, "ωB97M-V_dipole_D": 15.79, "ωB97M-V_SMD_solvation_energy_kJ_per_mol": -938.6, "B3LYP-D4_zero_point_energy_kJ_per_mol": 630.3, "symmetry_number": 2, "searched": {"relaxations by the learned potential": 704, "constitutions ranked by DFT": 85, "forms that DFT began to relax": 21}, "other_forms": [{"form": "[La(C₂H₃O₂)(H₂O)₇]²⁺", "spin": "singlet", "shape": "tricapped trigonal prismatic", "donors": {"carboxyl O of C₂H₃O₂": 2, "H₂O": 7}, "free_energy_above_it_with_no_outer_waters_kJ_per_mol": {"ωB97M-V": -8.0, "PBE0-D3(BJ)": -5.1, "r²SCAN-D4": -3.6, "LC-ωPBE-D3(BJ)": -11.1}}, {"form": "[La(C₂H₃O₂)(H₂O)₇]²⁺", "spin": "singlet", "shape": "dodecahedral", "donors": {"carboxyl O of C₂H₃O₂": 1, "H₂O": 7}, "free_energy_above_it_with_no_outer_waters_kJ_per_mol": {"ωB97M-V": 5.2, "PBE0-D3(BJ)": 1.6, "r²SCAN-D4": 7.6, "LC-ωPBE-D3(BJ)": -0.1}}], "forms_compared_with_outer_waters": {"about": "Each is from its own search, and as DFT left it. Their free energies are by ωB97M-V and the learned potential's vibrations, and are unsure by about 10 kJ/mol. ", "forms": [{"form": "[La(C₂H₃O₂)(H₂O)₈]²⁺", "spin": "singlet", "shape": "capped square antiprismatic", "donors": {"carboxyl O of C₂H₃O₂": 1, "H₂O": 8}, "free_energy_kJ_per_mol": 0}, {"form": "[La(C₂H₃O₂)(H₂O)₇]²⁺", "spin": "singlet", "shape": "capped square antiprismatic", "donors": {"carboxyl O of C₂H₃O₂": 2, "H₂O": 7}, "free_energy_kJ_per_mol": 20}]}, "its_clusters_with_outer_waters": [{"hydrogen_bonds_given_to_the_outer_waters": 11, "hydrogen_bonds_taken_from_them": 5, "ωB97M-V_charge_on_them_e": 0.43, "B3LYP-D4_bonds_to_the_centre_Å": {"carboxyl O of C₂H₃O₂": [2.628], "H₂O": [2.629, 2.644, 2.648, 2.662, 2.677, 2.683, 2.701, 2.739]}, "ωB97M-V_chemical_potential_less_that_with_no_outer_waters_kJ_per_mol": 2.6}]}, {"species": "C₂H₃O₂⁻", "spin": "singlet", "ωB97M-V_most_negative_donor's_charge_e": -0.8, "ωB97M-V_levels_eV": {"highest filled": -9.431, "lowest empty": 1.207}, "ωB97M-V_dipole_D": 5.56, "ωB97M-V_SMD_solvation_energy_kJ_per_mol": -301.2, "B3LYP-D4_zero_point_energy_kJ_per_mol": 126.5, "symmetry_number": 1, "searched": {"relaxations by the learned potential": 132, "constitutions ranked by DFT": 1, "forms that DFT began to relax": 1}, "its_clusters_with_outer_waters": [{"hydrogen_bonds_given_to_the_outer_waters": 0, "hydrogen_bonds_taken_from_them": 5, "ωB97M-V_charge_on_them_e": -0.38, "ωB97M-V_chemical_potential_less_that_with_no_outer_waters_kJ_per_mol": -10.3}, {"hydrogen_bonds_given_to_the_outer_waters": 0, "hydrogen_bonds_taken_from_them": 6, "ωB97M-V_charge_on_them_e": -0.39, "ωB97M-V_chemical_potential_less_that_with_no_outer_waters_kJ_per_mol": -15.6}, {"hydrogen_bonds_given_to_the_outer_waters": 0, "hydrogen_bonds_taken_from_them": 5, "ωB97M-V_charge_on_them_e": -0.39, "ωB97M-V_chemical_potential_less_that_with_no_outer_waters_kJ_per_mol": -14.6}]}, {"species": "[La(C₂H₃O₂)₂(H₂O)₅]⁺", "spin": "singlet", "coordination_number": 9, "shape": "distorted capped square antiprismatic", "bonds_to_the_centre": [{"donor": "carboxyl O of C₂H₃O₂", "B3LYP-D4_lengths_Å": [2.629, 2.634, 2.634, 2.639], "ωB97M-V_bond_orders": [0.26, 0.26, 0.26, 0.25]}, {"donor": "H₂O", "B3LYP-D4_lengths_Å": [2.641, 2.65, 2.654, 2.654, 2.655], "ωB97M-V_bond_orders": [0.25, 0.24, 0.24, 0.24, 0.24]}], "ωB97M-V_charges_e": {"La": 1.67, "C₂H₃O₂, on average": -0.68, "H₂O, on average": 0.14}, "most_positive_proton": {"on": "O", "ωB97M-V_charge_e": 0.426, "B3LYP-D4_bond_length_Å": 0.97}, "ωB97M-V_levels_eV": {"highest filled": -10.272, "lowest empty": 0.384}, "ωB97M-V_dipole_D": 2.78, "ωB97M-V_SMD_solvation_energy_kJ_per_mol": -377.7, "B3LYP-D4_zero_point_energy_kJ_per_mol": 567.8, "symmetry_number": 1, "searched": {"relaxations by the learned potential": 440, "constitutions ranked by DFT": 64, "forms that DFT began to relax": 18}, "other_forms": [{"form": "[La(C₂H₃O₂)₂(H₂O)₆]⁺", "spin": "singlet", "shape": "capped square antiprismatic", "donors": {"carboxyl O of C₂H₃O₂": 3, "H₂O": 6}, "free_energy_above_it_with_no_outer_waters_kJ_per_mol": {"ωB97M-V": 7.7, "PBE0-D3(BJ)": 5.4, "r²SCAN-D4": 2.6, "LC-ωPBE-D3(BJ)": 10.8}}, {"form": "[La(C₂H₃O₂)₂(H₂O)₇]⁺", "spin": "singlet", "shape": "capped square antiprismatic", "donors": {"carboxyl O of C₂H₃O₂": 2, "H₂O": 7}, "free_energy_above_it_with_no_outer_waters_kJ_per_mol": {"ωB97M-V": 18.4, "PBE0-D3(BJ)": 12.9, "r²SCAN-D4": 8.4, "LC-ωPBE-D3(BJ)": 24.8}}], "B3LYP-D4_harmonic_wavenumbers_cm⁻¹": "36i 14 22 35 42 49 55 56 64 67 71 73 84 92 96 98 101 104 111 116 119 128 146 152 164 190 207 218 233 234 244 251 260 268 285 289 348 349 372 377 384 468 470 607 608 672 680 945 948 1013 1014 1046 1047 1344 1345 1397 1398 1421 1422 1475 1476 1522 1523 1565 1565 1566 1566 1574 3040 3040 3125 3125 3161 3161 3758 3760 3760 3760 3761 3836 3838 3838 3839 3839", "B3LYP-D4_atoms_Å": "La 0.000 0.000 0.000; O 1.484 0.033 2.182; C 1.456 1.296 2.313; C 2.120 1.943 3.504; O 0.841 2.020 1.468; H 1.357 2.077 4.289; H 2.920 1.307 3.907; H 2.512 2.936 3.243; O -2.129 -1.291 -0.859; C -1.747 -1.330 -2.071; C -2.652 -1.919 -3.125; O -0.621 -0.847 -2.411; H -3.374 -2.620 -2.685; H -3.213 -1.092 -3.593; H -2.066 -2.413 -3.912; O -1.866 1.826 -0.450; O 2.396 -0.810 -0.804; O 1.000 1.795 -1.681; O 0.248 -2.529 0.718; O -1.652 -0.054 2.077; H -1.576 2.740 -0.300; H -2.665 1.725 0.092; H 2.580 -0.681 -1.748; H 2.579 -1.748 -0.637; H 0.509 1.914 -2.509; H 1.102 2.688 -1.316; H 0.648 -2.689 1.587; H -0.591 -3.018 0.730; H -2.455 -0.580 1.939; H -1.256 -0.406 2.890", "forms_compared_with_outer_waters": {"about": "Each is from its own search, and as DFT left it. Their free energies are by ωB97M-V and the learned potential's vibrations, and are unsure by about 10 kJ/mol. ", "forms": [{"form": "[La(C₂H₃O₂)₂(H₂O)₅]⁺", "spin": "singlet", "shape": "capped square antiprismatic", "donors": {"carboxyl O of C₂H₃O₂": 4, "H₂O": 5}, "free_energy_kJ_per_mol": 0}, {"form": "[La(C₂H₃O₂)₂(H₂O)₆]⁺", "spin": "singlet", "shape": "capped square antiprismatic", "donors": {"carboxyl O of C₂H₃O₂": 3, "H₂O": 6}, "free_energy_kJ_per_mol": 0}, {"form": "[La(C₂H₃O₂)₂(H₂O)₇]⁺", "spin": "singlet", "shape": "tricapped trigonal prismatic", "donors": {"carboxyl O of C₂H₃O₂": 2, "H₂O": 7}, "free_energy_kJ_per_mol": 18}]}, "its_clusters_with_outer_waters": [{"hydrogen_bonds_given_to_the_outer_waters": 10, "hydrogen_bonds_taken_from_them": 8, "ωB97M-V_charge_on_them_e": 0.2, "B3LYP-D4_bonds_to_the_centre_Å": {"carboxyl O of C₂H₃O₂": [2.654, 2.661, 2.672, 2.697], "H₂O": [2.615, 2.621, 2.644, 2.663, 2.691]}, "ωB97M-V_chemical_potential_less_that_with_no_outer_waters_kJ_per_mol": -15.4}], "the_first_cluster's_B3LYP-D4_atoms_Å": "La 0.000 0.000 0.000; O 1.758 -0.176 1.980; C 2.015 1.067 2.041; C 2.911 1.607 3.122; O 1.481 1.856 1.201; H 2.273 1.912 3.968; H 3.610 0.838 3.477; H 3.456 2.494 2.771; O -2.229 -1.308 -0.772; C -1.849 -1.483 -1.976; C -2.778 -2.149 -2.955; O -0.689 -1.116 -2.328; H -2.875 -3.210 -2.674; H -3.780 -1.699 -2.886; H -2.398 -2.080 -3.982; O -1.919 1.791 0.313; O 2.257 -0.545 -1.216; O 0.403 1.950 -1.695; O 0.477 -2.623 0.361; O -1.359 -0.476 2.240; H -1.810 2.457 1.032; H -2.732 1.297 0.549; H 2.538 -0.093 -2.043; H 2.348 -1.506 -1.411; H 0.290 1.657 -2.632; H -0.047 2.828 -1.593; H 0.935 -2.762 1.222; H -0.378 -3.110 0.445; H -2.309 -0.393 2.008; H -1.270 -1.362 2.672; O -0.494 4.456 -1.246; H -0.056 4.526 -0.357; H -1.443 4.527 -1.063; O 0.328 0.715 -4.150; H 1.303 0.625 -4.093; H -0.032 -0.059 -3.665; O -3.835 -0.106 1.001; H -3.550 -0.662 0.241; H -4.794 -0.204 1.084; O 0.713 4.469 1.209; H 1.136 3.577 1.219; H -0.106 4.315 1.730; O -2.049 -3.653 0.772; H -2.338 -2.828 0.328; H -1.932 -3.422 1.715; O -1.584 3.535 2.437; H -2.360 3.997 2.787; H -1.330 2.859 3.119; O 1.605 -2.670 2.893; H 2.414 -3.120 3.175; H 1.835 -1.718 2.755; O 3.000 2.886 -1.775; H 3.463 2.652 -0.957; H 2.073 2.576 -1.636; O 2.168 -3.275 -1.654; H 1.524 -3.214 -0.906; H 2.906 -3.803 -1.312; O -1.077 -2.941 3.348; H -0.091 -2.964 3.344; H -1.349 -3.045 4.272; O 3.071 0.782 -3.529; H 3.919 0.535 -3.928; H 3.235 1.608 -3.011; O -0.757 1.517 4.026; H -1.265 1.354 4.835; H -0.974 0.759 3.428"}], "run_times": ["a search by a learned potential (OrbMol-v2, with a cheap continuum), with single points and forces by B3LYP-D4 in C-PCM water in PySCF, 2 runs (35 atoms): 1,440 to 1,495 s each on 8 vCPUs (AMD EPYC).", "relaxation of the likeliest forms by B3LYP-D4 in C-PCM water, in PySCF, 4 runs (32 to 39 atoms): 1,170 to 2,943 s each on 16 vCPUs (AMD EPYC).", "relaxation of the likeliest forms by B3LYP-D4 in C-PCM water, in PySCF, 4 runs (26 to 29 atoms): 194 to 1,325 s each on 8 vCPUs (AMD EPYC, Intel Xeon).", "a search by a learned potential (OrbMol-v2, with a cheap continuum and a closed-shell stand-in for the centre), with single points and forces by B3LYP-D4 in C-PCM water in PySCF, 2 runs (32 atoms): 1,282 to 1,688 s each on 8 vCPUs (AMD EPYC).", "a search by a learned potential (OrbMol-v2, with a cheap continuum), with single points by B3LYP-D4 in C-PCM water in PySCF, 2 runs (3 to 7 atoms): 18 to 34 s each on 8 vCPUs (AMD EPYC, Intel Xeon).", "relaxation of the likeliest forms by B3LYP-D4 in C-PCM water, in PySCF, 2 runs (3 to 7 atoms): 17 to 29 s each on 4 vCPUs (AMD EPYC).", "vibrations by B3LYP-D4 in C-PCM water, in PySCF, 2 runs (3 to 7 atoms): 5 to 31 s each on 4 vCPUs (AMD EPYC).", "def2-TZVPD single points in PySCF, in four functionals in SMD water, and in ωB97M-V also in C-PCM and a vacuum, 5 runs (3 to 26 atoms): 11 to 1,044 s each on 4 vCPUs (AMD EPYC, Intel Xeon).", "def2-TZVPD single points in PySCF, in four functionals in SMD water, and in ωB97M-V also in C-PCM and a vacuum, 12 runs (27 to 36 atoms): 647 to 1,382 s each on 8 vCPUs (AMD EPYC, Intel Xeon).", "vibrations by B3LYP-D4 in C-PCM water, in PySCF, 6 runs (29 to 32 atoms): 1,038 to 1,913 s each on 16 vCPUs (AMD EPYC, Intel Xeon).", "a search of outer waters by a learned potential (OrbMol-v2, with a cheap continuum), 8 runs (43 to 72 atoms): 577 to 2,131 s each on 32 vCPUs (AMD EPYC, Intel Xeon).", "relaxation with outer waters by B3LYP-D4 in C-PCM water, in PySCF, 10 runs (65 to 72 atoms): 913 to 2,548 s each on 32 vCPUs (AMD EPYC, Intel Xeon).", "a search of outer waters by a learned potential (OrbMol-v2, with a cheap continuum), with a closed-shell stand-in for the centre, 5 runs (65 to 72 atoms): 1,373 to 2,976 s each on 32 vCPUs (AMD EPYC, Intel Xeon).", "def2-TZVPD single points in PySCF, in three functionals in SMD water, 4 runs (65 to 69 atoms): 1,066 to 1,709 s each on 32 vCPUs (AMD EPYC, Intel Xeon).", "vibrations with outer waters by B3LYP-D4 in C-PCM water, in PySCF, 11 runs (43 to 68 atoms): 1,061 to 5,475 s each on 32 vCPUs (AMD EPYC, Intel Xeon).", "relaxation with outer waters by B3LYP-D4 in C-PCM water, in PySCF, 3 runs (43 atoms): 378 to 845 s each on 16 vCPUs (AMD EPYC).", "def2-TZVPD single points in PySCF, in three functionals in SMD water, 3 runs (43 atoms): 897 to 1,159 s each on 8 vCPUs (AMD EPYC).", "a search by a learned potential (OrbMol-v2, with a cheap continuum), with single points and forces by B3LYP-D4 in C-PCM water in PySCF (39 atoms): 1,211 s on 16 vCPUs (AMD EPYC).", "a search by a learned potential (OrbMol-v2, with a cheap continuum and a closed-shell stand-in for the centre), with single points and forces by B3LYP-D4 in C-PCM water in PySCF (39 atoms): 1,322 s on 16 vCPUs (AMD EPYC).", "def2-TZVPD single points in PySCF, in four functionals in SMD water, and in ωB97M-V also in C-PCM and a vacuum (39 atoms): 998 s on 16 vCPUs (AMD EPYC).", "vibrations by B3LYP-D4 in C-PCM water, in PySCF, 2 runs (33 to 36 atoms): 1,268 to 1,398 s each on 32 vCPUs (AMD EPYC, Intel Xeon).", "def2-TZVPD single points in PySCF, in three functionals in SMD water (72 atoms): 1,326 s on 60 vCPUs (Intel Xeon)."]}